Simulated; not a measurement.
{"formula": "Na2SrPbBr6", "space_group": "R3", "property": "refractive index and optical absorption", "method": {"name": "r²SCAN+rVV10 by independent particles, moved to HSE06's gap, without excitons, local fields, phonons or spin–orbit coupling", "program": "dft", "known_error": "In our tests on 54 crystals with direct gaps over 1.2 eV, it missed the refractive index measured below the gap by 3% on average, while Abbe numbers were about a quarter too high, and absorption near the edge was often only half the measured."}, "notes": ["If p, d or f levels of Pb form a band edge, spin–orbit coupling mixes them, which can shrink the spread between polarisations.", "The onsets share the error of HSE06's gap. In our tests on ten halides of Tl or Pb, HSE06 without spin–orbit coupling missed the measured gap by 0.3 eV on average, either way.", "In our tests on five halides of Tl or Pb, HSE06's gap with the coupling was 0.4 to 1.0 eV narrower than the measured one.", "Coordinates of k are in the reciprocal axes of the conventional cell.", "The remaining notes are on the crystal's structure and ground state.", "Without spin–orbit coupling, the gap in r²SCAN+rVV10 of a halide of Tl or Pb is typically about 10% too narrow.", "With spin–orbit coupling a gap in r²SCAN+rVV10 is usually too narrow, so it needn't be nearer the real one than the gap without."], "caution": "Some of these results are doubtful; see the notes after them.", "structure": {"cell": {"a": 7.502, "c": 20.097}, "sites": [["Na", "3a", 0, 0, 0], ["Na", "3a", 0, 0, 0.4994], ["Sr", "3a", 0, 0, 0.1973], ["Pb", "3a", 0, 0, 0.6964], ["Br", "9b", 0.019, 0.3136, 0.596], ["Br", "9b", 0.0189, 0.7041, 0.0954]], "relaxed_in": "r²SCAN+rVV10", "starting_structure": "a calculated one from the Alexandria database"}, "values": {"refractive_index_at_long_wavelengths": 1.85, "electronic_permittivity": 3.44, "refractive_index_at_589_nm": 1.91, "refractive_index_at_589_nm_by_polarisation": {"across c": 1.92, "along c": 1.89}, "birefringence_at_long_wavelengths": 0.019, "birefringence_at_589_nm": 0.021, "abbe_number": 22, "onset_of_direct_absorption_at_1_per_μm_eV": 4.83, "onset_above_band_gap_eV": 0.05, "onset_of_direct_absorption_at_10_per_μm_eV": 5.01, "direct_absorption_at_589_nm_per_μm": 0, "efficiency_of_an_ideal_solar_cell_0.5_μm_thick_by_direct_absorption_percent": 0.0}, "ground_state": {"method": "r²SCAN+rVV10", "program": "dft", "energy_above_hull_meV_per_atom": 36, "magnetic_order": "none"}, "notes_on_the_results": {"notes": ["Every transition is moved up by 0.51 eV, which makes the least direct gap 4.83 eV, as in HSE06. The band gap in HSE06 is 4.78 eV, and without phonons nothing is absorbed between the two.", "The transition across r²SCAN+rVV10's least direct gap, at the zone-boundary point k = (0, 0, 1.5), is allowed: its Kane energy 2|p|²/m is 1.09 eV, as a mean over polarisations (0.00 across c and 3.3 along c).", "Some polarisation reaches 1 per μm at 4.83 eV, and at 4.96 eV all of them do, a spread of 0.13 eV. By axis, it is first reached at 4.96 eV across c and 4.83 eV along c.", "Up to 12 eV, the mean ε₂, smoothed by 0.1 eV, has peaks of 5.5 at 5.3 eV, 6.3 at 6.1 eV, 3.0 at 7.7 eV and 4.3 at 9.6 eV.", "Spin–orbit coupling, which is left out, narrows the least direct gap by 0.75 eV, and may move the onsets by as much."]}, "run_times": {"this_property": ["HSE06 single point with band energies (10 atoms, 16 k-points, bands at 4 k-points): 37 s on 16 vCPUs (Intel Xeon).", "r²SCAN+rVV10 single point with independent-particle optics (10 atoms, 4×4×4 k-mesh, 104 bands, k·p interpolation between the k-points): 62 s on 4 vCPUs (Intel Xeon).", "r²SCAN+rVV10 single point with independent-particle optics (10 atoms, 4×4×4 k-mesh, 1 k-point for the optics, 33 empty bands): 94 s on 4 vCPUs (Intel Xeon).", "Together these used 20 vCPU-minutes."]}}